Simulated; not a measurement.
{"formula": "Ga4SnO8", "space_group": "C2/m", "property": "infrared spectrum", "method": {"name": "r²SCAN, from the harmonic vibrations at Γ and the Born charges", "program": "dft", "known_error": "In our tests of r²SCAN on 200 measured infrared and Raman lines of 41 crystals, half of the frequencies were within 1.6% and nine in ten within 7%, soft ones worst, but no intensity was compared with a measurement."}, "notes": ["By symmetry, the optical modes are 12Ag + 6Bg, seen in Raman spectra alone; and 6Au + 12Bu, seen in infrared spectra alone.", "The lines are at their harmonic, transverse frequencies. Stability away from Γ wasn't calculated. Only some are described one by one, mostly the strongest. Intensities are areas, averaged over directions and for a mole of the formula as it's written. A relative one has the largest as 100, and is null where symmetry forbids the line. Brackets give the direction of the field that is absorbed. Only the main shares of the kinetic energy are given. A line with no motion named may still stretch bonds.", "The values leave out spin–orbit coupling.", "The remaining notes are on the crystal's structure and ground state.", "The gap in r²SCAN is typically 20 to 30% too narrow, by our tests."], "caution": "Some of these results are doubtful; see the notes after them.", "structure": {"cell": {"a": 12.133, "b": 3.093, "c": 9.591, "beta": 123.43}, "sites": [["Ga", "4i", 0.2395, 0, 0.6335], ["Ga", "4i", 0.4649, 0, 0.2932], ["Sn", "2a", 0, 0, 0], ["O", "4i", 0.1037, 0, 0.6827], ["O", "4i", 0.172, 0, 0.2278], ["O", "4i", 0.3543, 0, 0.54], ["O", "4i", 0.4372, 0, 0.0835]], "relaxed_in": "r²SCAN", "starting_structure": "a calculated one from the Open Quantum Materials Database"}, "values": {"infrared_active_lines": 18, "strongest_line_cm-1": 454, "its_intensity_km_per_mol": 1742, "total_intensity_km_per_mol": 8486, "highest_polar_longitudinal_frequency_cm-1": 772, "lines": [{"frequency_cm-1": 106, "symmetry": "Bg", "relative_intensity": null, "raman_active": true, "kinetic_energy": "Ga 84%, O 16%"}, {"frequency_cm-1": 288, "symmetry": "Au (∥ b)", "relative_intensity": 36, "raman_active": false, "kinetic_energy": "O 90%", "motion": "stretches Ga–O"}, {"frequency_cm-1": 320, "symmetry": "Bu (⊥ b)", "relative_intensity": 29, "raman_active": false, "kinetic_energy": "O 46%, Ga 33%, Sn 21%"}, {"frequency_cm-1": 341, "symmetry": "Bu (⊥ b)", "relative_intensity": 27, "raman_active": false, "kinetic_energy": "Ga 68%, O 20%"}, {"frequency_cm-1": 440, "symmetry": "Bu (⊥ b)", "relative_intensity": 44, "raman_active": false, "kinetic_energy": "O 89%", "motion": "stretches Ga–O"}, {"frequency_cm-1": 454, "symmetry": "Au (∥ b)", "relative_intensity": 100, "raman_active": false, "kinetic_energy": "O 82%"}, {"frequency_cm-1": 563, "symmetry": "Bu (⊥ b)", "relative_intensity": 97, "raman_active": false, "kinetic_energy": "O 89%", "motion": "stretches Ga–O"}, {"frequency_cm-1": 628, "symmetry": "Bu (⊥ b)", "relative_intensity": 48, "raman_active": false, "kinetic_energy": "O 91%", "motion": "stretches Ga–O"}, {"frequency_cm-1": 685, "symmetry": "Au (∥ b)", "relative_intensity": 35, "raman_active": false, "kinetic_energy": "O 86%", "motion": "stretches Ga–O"}, {"frequency_cm-1": 777, "symmetry": "Ag", "relative_intensity": null, "raman_active": true, "kinetic_energy": "O 93%", "motion": "stretches Ga–O"}], "all_absorbing_lines_cm-1": [122, 130, 147, 199, 219, 243, 288, 320, 341, 390, 440, 454, 518, 563, 628, 685, 709, 722], "their_relative_intensities": [0, 1, 1, 12, 8, 10, 36, 29, 27, 27, 44, 100, 1, 97, 48, 35, 3, 10]}, "ground_state": {"method": "r²SCAN", "program": "dft", "energy_above_hull_meV_per_atom": 10, "magnetic_order": "none"}, "notes_on_the_results": {"notes": ["The second strongest line, at 563 cm⁻¹, is 97% as strong as the strongest, so a small error could make them change places.", "The Born charges, as means over directions and each element's atoms, are 3.09 for Ga, 3.99 for Sn and −2.04 for O."]}, "run_times": {"this_property": ["r²SCAN DFPT Γ-point phonons, permittivity and Born charges with their ground state (13 atoms, 108 k-points, 160-point k-mesh for the field's response in a reduced basis): 13 min on 16 vCPUs (AMD EPYC)."]}}